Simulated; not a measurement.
{"title": "Infrared bands before and after a step. First ligand exchange, on hydroxylated monoclinic ZrO₂(001), with 7.5 bridging OH per nm²: MoO₂Cl₂ binds at O–H and loses Cl as HCl", "sort": "first ligand exchange", "process": "Steps of this sort occur in a precursor's half-cycle of atomic layer deposition. These molecules and this surface are one of many combinations that were calculated for comparison, and need not be a working process.", "equation": "O–H* + MoO₂Cl₂ → O–MoO₂Cl* + HCl", "notation": "A star marks what is bound to the surface.", "surface": "hydroxylated monoclinic ZrO₂(001), with 7.5 bridging OH per nm²", "molecules": ["MoO₂Cl₂, dichlorodioxomolybdenum", "HCl, hydrogen chloride"], "series": [{"series": "on several surfaces: MoO₂Cl₂ binds at X–H and loses Cl as HCl", "what_changes": "the surface", "here": "hydroxylated monoclinic ZrO₂(001), with 7.5 bridging OH per nm²"}], "method": {"structures": "The slab was cut from the bulk crystal, with 4 trilayers, of which the lowest is held. Water was split on it, at places that were sought with the learned potential PET-MAD and ranked in r²SCAN+rVV10. Its back has the same ending, which is held too. The cell has r²SCAN+rVV10's own lattice constants. A learned potential (or in a few steps a rule) proposed the step's product, and r²SCAN+rVV10 in our DFT code relaxed it and the surface before the step. Lower forms may exist. The periodic cell is 10.26 by 10.46 Å at 90°, with about 10 Å of vacuum along z. For this record each method relaxed all but the 36 held atoms again, in that same cell, by our quasi-Newton optimiser on VASP's forces, to 0.015 eV/Å unless a doubt says otherwise.", "dft": "Plane-wave PAW DFT in VASP 6.6.1, with a cutoff of 520 eV, the Γ point alone, Gaussian smearing of 0.01 eV, a dipole correction, and no spin unless a note says so. A value is r²SCAN+rVV10's unless it names another method.", "vibrations": "Each method's force constants are from central differences of its forces, at ±0.03 Å, or ±0.015 Å for an H on C, N, O, F or another H. Only the atoms whose positions are listed move: the added and the reacting groups, some other groups whose bond to H the step stretches, shortens or turns, and some of the atoms that hold them. The others are held in place, and atoms that a translation of the slab relates share their constants.", "bands": "A band gathers nearby modes with one assignment, and gives their summed intensity and their mean wavenumber, weighted by the intensities of r²SCAN+rVV10's modes. Another method's modes, and those with every moving H replaced by D, are matched by overlap, and left out where that is poor. Modes under 300 cm⁻¹ aren't given, nor the slab's own, nor most that are dark because like groups move out of phase. A band's coupling is the kinetic energy that the held neighbours would have as free masses, as a share of its own. It's stated from 4%, where the band is less sure, and the band is left out from 8%, or from 30% for a ligand's own motion. Some that are given still lie among the slab's own phonons, and would mix with them.", "assignments": "Our code makes the assignments, by each bond's share of the potential energy and the bends' kinetic energies. Shares are rough for bends, and for bonds in a ring or a bridge, so a name with a share under half is unsure too. “On” lists a group's bonded neighbours, and a dash says nothing of a bond's order. Symmetric and antisymmetric compare a bridge's bonds to like atoms, and otherwise the like bonds of the atom that is named first. A skeletal bend changes the directions of the named atom's bonds to heavy atoms. Its share is scaled down above 1100 cm⁻¹, where such motion is mostly recoil. A group is called hydrogen-bonded if its H points towards a C, N, O or F within 2.2 Å, and weakly so within 2.6 Å. Those limits are 2.3 and 2.9 Å for a heavier chalcogen or halogen, and 1.8 and 2.05 Å for a hydride. A force constant is the Cartesian one between the bond's two atoms, along the bond, and not a valence one.", "intensities": "An intensity is the usual double-harmonic one, per mole of cells, for only the named directions of the field. The normal one is from the slope of the whole cell's dipole, so it includes the slab's screening, and is that for a field in the vacuum. That slope is found from the forces in fields of ±0.1 V/Å in PBEsol, and otherwise from the displacements. The in-plane one sums both directions, from PBEsol's Born charges by perturbation theory, with no dipole correction. These are rough on so few k-points, and what their sum misses zero by is taken off the slab's own heavy atoms.", "anharmonicity": "“With anharmonicity” is an estimate for stretches of H, which takes each bond as a Morse oscillator whose exponent is from DFT's forces at ±0.06 Å, with one exponent for all of a carbon's H. It's rough for hydrogen-bonded groups."}, "known_errors": ["Against 27 measured bands of groups on oxides and nitrides, mostly as powders or films, r²SCAN+rVV10's wavenumbers (with anharmonicity for stretches of H, and otherwise harmonic) are a median 1.5% off, or 27 cm⁻¹, with 11 too high. 25 are within 6%, and the worst is 9% off. Of 24 differences of 20 cm⁻¹ or more between like bands, 19 have the right sign, and their median error is 60%. 2 more measured bands couldn't be matched with a calculated one. 1 hadn't finished, and couldn't turn the verdict. That missed our marks, which were a median of 2.5%, nine in ten within 6%, four signs in five, and differences to 50%.", "Intensities weren't checked on surfaces. In 21 measured bands of 8 small gases, r²SCAN+rVV10's are a median 18% off, and lie between 0.7 and 1.6 times the measured ones, which are themselves unsure by 10 to 20%.", "On 10 structures, letting one more shell of atoms move moved the bands above 1200 cm⁻¹ by a median of under 0.1% (at most 0.9%), and moved or split the lower ones by a median 0.7% (at most 7.4%). The former's intensities of over 10 km/mol changed by a median of under 1% (at most 87%).", "The former's intensities of over 10 km/mol changed by a median 3% (at most 25%).", "Wavenumbers are unscaled, and are for this one structure at rest, with its periodic images moving in phase. Overtones, Fermi resonances, line widths, temperature, other conformers and sites, and coupling to groups that are held are all left out."], "before_the_step": {"moving_atoms": "H₆O₇", "modes_given": "15 of 39", "bands": [{"assignment": "O–H stretch of OH on two Zr", "at": "O113 O114 O116", "modes": 3, "harmonic_per_cm": {"r²SCAN+rVV10": 3812, "rev-vdW-DF2": 3687, "PBEsol": 3700}, "with_anharmonicity_per_cm": 3626, "harmonic_with_D_per_cm": 2774, "bond_Å": {"r²SCAN+rVV10": 0.961, "rev-vdW-DF2": 0.972, "PBEsol": 0.972}, "force_constant_eV_per_Å2": 49.5}, {"assignment": "O–H stretch of hydrogen-bonded OH on two Zr", "at": "O101 O102 O103", "modes": 3, "harmonic_per_cm": {"r²SCAN+rVV10": 3541, "rev-vdW-DF2": 3395, "PBEsol": 3313}, "with_anharmonicity_per_cm": 3327, "harmonic_with_D_per_cm": 2577, "bond_Å": {"r²SCAN+rVV10": 0.976, "rev-vdW-DF2": 0.988, "PBEsol": 0.994}, "force_constant_eV_per_Å2": 42.8, "hydrogen_bond": "2.06 Å from H to O"}, {"assignment": "bend of OH on two Zr", "at": "O101 O102 O103", "modes": 3, "harmonic_per_cm": {"r²SCAN+rVV10": 1032, "rev-vdW-DF2": 1014, "PBEsol": 1042}, "range_per_cm": [1032, 1036], "harmonic_with_D_per_cm": 749}, {"assignment": "bend of OH on two Zr", "at": "O113 O114 O116", "modes": 3, "harmonic_per_cm": {"r²SCAN+rVV10": 697, "rev-vdW-DF2": 674, "PBEsol": 653}, "range_per_cm": [693, 705], "harmonic_with_D_per_cm": 532}, {"assignment": "bend of OH on two Zr", "at": "O101 O102 O103", "share_percent": 79, "coupling_percent": 6, "modes": 3, "harmonic_per_cm": {"r²SCAN+rVV10": 582, "rev-vdW-DF2": 568, "PBEsol": 608}, "range_per_cm": [572, 594]}], "strongest_left_out_for_their_coupling": ["antisymmetric Zr–O stretch of OH on two Zr", "Zr–O stretch of OH on two Zr", "bend of OH on two Zr"], "agreement": "rev-vdW-DF2's wavenumbers lie a mean 3.0% below r²SCAN+rVV10's, and it agrees on the order of 1 of 1 pair of bands 20 to 200 cm⁻¹ apart. PBEsol's wavenumbers lie a mean 2.1% below r²SCAN+rVV10's, and it agrees on the order of 1 of 1 pair of bands 20 to 200 cm⁻¹ apart.", "positions_Å": "O101 5.64 9.66 15.18; O102 -4.62 4.43 15.18; O103 0.51 4.43 15.18; O105 2.47 6.55 15.54; H109 6.25 10.23 15.68; H110 1.13 5.00 15.68; H111 -4.00 5.00 15.68; O113 2.96 9.13 15.84; O114 2.95 3.90 15.84; O116 -2.17 3.90 15.84; H117 3.49 3.25 16.30; H119 3.50 8.48 16.30; H120 -1.63 3.25 16.30"}, "after_the_step": {"moving_atoms": "MoZr₄H₅O₉Cl", "modes_given": "21 of 60", "bands": [{"assignment": "O–H stretch of OH on two Zr", "at": "O113", "modes": 1, "harmonic_per_cm": {"r²SCAN+rVV10": 3827, "rev-vdW-DF2": 3703, "PBEsol": 3728}, "with_anharmonicity_per_cm": 3640, "harmonic_with_D_per_cm": 2787, "bond_Å": {"r²SCAN+rVV10": 0.96, "rev-vdW-DF2": 0.971, "PBEsol": 0.971}, "force_constant_eV_per_Å2": 50.5}, {"assignment": "O–H stretch of OH on Mo and two Zr", "at": "O114", "modes": 1, "harmonic_per_cm": {"r²SCAN+rVV10": 3755, "rev-vdW-DF2": 3627, "PBEsol": 3640}, "with_anharmonicity_per_cm": 3567, "harmonic_with_D_per_cm": 2733, "bond_Å": {"r²SCAN+rVV10": 0.965, "rev-vdW-DF2": 0.976, "PBEsol": 0.976}, "force_constant_eV_per_Å2": 47.9}, {"assignment": "O–H stretch of weakly hydrogen-bonded OH on two Zr", "at": "O116", "modes": 1, "harmonic_per_cm": {"r²SCAN+rVV10": 3709, "rev-vdW-DF2": 3579, "PBEsol": 3533}, "with_anharmonicity_per_cm": 3508, "harmonic_with_D_per_cm": 2700, "bond_Å": {"r²SCAN+rVV10": 0.966, "rev-vdW-DF2": 0.977, "PBEsol": 0.981}, "force_constant_eV_per_Å2": 46.9, "hydrogen_bond": "2.44 Å from H to Cl"}, {"assignment": "O–H stretch of hydrogen-bonded OH on two Zr", "at": "O101", "modes": 1, "harmonic_per_cm": {"r²SCAN+rVV10": 3441, "rev-vdW-DF2": 3264, "PBEsol": 3150}, "with_anharmonicity_per_cm": 3206, "harmonic_with_D_per_cm": 2505, "bond_Å": {"r²SCAN+rVV10": 0.98, "rev-vdW-DF2": 0.994, "PBEsol": 1.002}, "force_constant_eV_per_Å2": 40.7, "hydrogen_bond": "1.92 Å from H to O"}, {"assignment": "O–H stretch of hydrogen-bonded OH on two Zr", "at": "O102", "modes": 1, "harmonic_per_cm": {"r²SCAN+rVV10": 3196, "rev-vdW-DF2": 3000, "PBEsol": 2825}, "with_anharmonicity_per_cm": 2916, "harmonic_with_D_per_cm": 2329, "bond_Å": {"r²SCAN+rVV10": 0.993, "rev-vdW-DF2": 1.009, "PBEsol": 1.021}, "force_constant_eV_per_Å2": 35.4, "hydrogen_bond": "1.79 Å from H to O"}, {"assignment": "bend of OH on two Zr", "at": "O102", "modes": 1, "harmonic_per_cm": {"r²SCAN+rVV10": 1146, "rev-vdW-DF2": 1138, "PBEsol": 1169}, "harmonic_with_D_per_cm": 828, "normal_intensity_km_per_mol": {"r²SCAN+rVV10": 0.4, "rev-vdW-DF2": 0.3, "PBEsol": 0.3}}, {"assignment": "bend of OH on two Zr", "at": "O101", "modes": 1, "harmonic_per_cm": {"r²SCAN+rVV10": 1077, "rev-vdW-DF2": 1069, "PBEsol": 1100}, "harmonic_with_D_per_cm": 779, "normal_intensity_km_per_mol": {"r²SCAN+rVV10": 0.7, "rev-vdW-DF2": 0.5, "PBEsol": 0.5}}, {"assignment": "Mo–O stretch of O on Mo", "at": "O123", "modes": 1, "harmonic_per_cm": {"r²SCAN+rVV10": 996, "rev-vdW-DF2": 961, "PBEsol": 977}, "harmonic_with_D_per_cm": 996, "bond_Å": {"r²SCAN+rVV10": 1.689, "rev-vdW-DF2": 1.702, "PBEsol": 1.695}, "force_constant_eV_per_Å2": 47.1}, {"assignment": "Mo–O stretch of O on Mo and Zr", "at": "O122", "modes": 1, "harmonic_per_cm": {"r²SCAN+rVV10": 879, "rev-vdW-DF2": 849, "PBEsol": 858}, "harmonic_with_D_per_cm": 879, "bond_Å": {"r²SCAN+rVV10": 1.747, "rev-vdW-DF2": 1.759, "PBEsol": 1.753}, "force_constant_eV_per_Å2": 35.4}, {"assignment": "bend of OH on Mo and two Zr", "at": "O114", "share_percent": 69, "mixed_with": "bend of OH on two Zr (23%)", "modes": 1, "harmonic_per_cm": {"r²SCAN+rVV10": 769, "rev-vdW-DF2": 758, "PBEsol": 751}}, {"assignment": "bend of OH on two Zr", "at": "O102 O113 O116", "modes": 3, "harmonic_per_cm": {"r²SCAN+rVV10": 731, "rev-vdW-DF2": 728, "PBEsol": 754}, "range_per_cm": [712, 747], "by_field_per_cm": {"normal": 718, "in_plane": 732}, "harmonic_with_D_per_cm": 556}, {"assignment": "symmetric Mo–O stretch of O on Mo and two Zr", "at": "O105", "share_percent": 24, "mixed_with": "skeletal bend at Zr on seven O (23%); skeletal bend at Zr on six O (19%)", "coupling_percent": 5, "modes": 1, "harmonic_per_cm": {"r²SCAN+rVV10": 640, "rev-vdW-DF2": 624, "PBEsol": 628}, "harmonic_with_D_per_cm": 651, "bond_Å": {"r²SCAN+rVV10": 1.986, "rev-vdW-DF2": 2.002, "PBEsol": 1.98}, "force_constant_eV_per_Å2": 7.9}, {"assignment": "bend of OH on two Zr", "at": "O101", "share_percent": 74, "coupling_percent": 7, "modes": 1, "harmonic_per_cm": {"r²SCAN+rVV10": 614, "rev-vdW-DF2": 620, "PBEsol": 675}}, {"assignment": "bend of OH on Mo and two Zr", "at": "O114", "share_percent": 80, "coupling_percent": 6, "modes": 1, "harmonic_per_cm": {"r²SCAN+rVV10": 597, "rev-vdW-DF2": 583, "PBEsol": 563}, "normal_intensity_km_per_mol": {"r²SCAN+rVV10": 1.9, "rev-vdW-DF2": 4.6, "PBEsol": 11}}, {"assignment": "antisymmetric Zr–O stretch of OH on two Zr", "at": "O102", "share_percent": 41, "coupling_percent": 7, "modes": 2, "harmonic_per_cm": {"r²SCAN+rVV10": 519, "rev-vdW-DF2": 509, "PBEsol": 508}, "range_per_cm": [518, 545], "harmonic_with_D_per_cm": 504, "bond_Å": {"r²SCAN+rVV10": 2.109, "rev-vdW-DF2": 2.113, "PBEsol": 2.099}, "force_constant_eV_per_Å2": 6.2}, {"assignment": "Zr–O stretch of OH on two Zr", "at": "O116", "share_percent": 56, "mixed_with": "bend of OH on two Zr (28%)", "coupling_percent": 8, "modes": 1, "harmonic_per_cm": {"r²SCAN+rVV10": 503, "rev-vdW-DF2": 496, "PBEsol": 504}, "harmonic_with_D_per_cm": 463, "normal_intensity_km_per_mol": {"r²SCAN+rVV10": 0.4, "rev-vdW-DF2": 0.2, "PBEsol": 6.4}, "bond_Å": {"r²SCAN+rVV10": 2.151, "rev-vdW-DF2": 2.155, "PBEsol": 2.146}, "force_constant_eV_per_Å2": 5.3}, {"assignment": "Zr–O stretch of O on Mo and Zr", "at": "O122", "share_percent": 32, "coupling_percent": 6, "modes": 1, "harmonic_per_cm": {"r²SCAN+rVV10": 412, "rev-vdW-DF2": 398, "PBEsol": 403}, "harmonic_with_D_per_cm": 405, "bond_Å": {"r²SCAN+rVV10": 2.318, "rev-vdW-DF2": 2.328, "PBEsol": 2.295}, "force_constant_eV_per_Å2": 0.5}], "strongest_left_out_for_their_coupling": ["antisymmetric Zr–O stretch of OH on two Zr", "symmetric Zr–O stretch of OH on Mo and two Zr", "Zr–O stretch of OH on two Zr", "skeletal bend at Zr on seven O", "bend of OH on two Zr", "Mo–O stretch of OH on Mo and two Zr"], "agreement": "rev-vdW-DF2's wavenumbers lie a mean 2.5% below r²SCAN+rVV10's, and it agrees on the order of 34 of 34 pairs of bands 20 to 200 cm⁻¹ apart. PBEsol's wavenumbers lie a mean 1.9% below r²SCAN+rVV10's, and it agrees on the order of 32 of 34 pairs of bands 20 to 200 cm⁻¹ apart.", "positions_Å": "Zr93 1.67 8.06 14.30; Zr94 1.66 2.76 14.35; Zr97 3.84 5.43 14.59; Zr99 -1.28 5.47 14.71; O101 5.67 9.69 15.16; O102 5.62 4.44 15.15; O103 0.58 4.40 14.94; O105 2.31 6.42 15.62; H109 6.30 10.30 15.60; H111 6.26 5.10 15.52; O113 3.02 9.00 15.70; O114 2.90 3.99 15.99; O116 -2.16 3.86 15.82; H117 3.32 3.33 16.55; H119 3.03 8.80 16.64; H120 -1.67 3.32 16.46; Mo121 1.23 5.23 16.78; O122 -0.28 6.11 16.70; O123 1.98 5.62 18.24; Cl125 0.49 3.11 17.59"}, "difference_spectrum": {"about": "r²SCAN+rVV10's harmonic spectrum of the moving groups alone, after the step less before, for a field along the normal, with Gaussian lines 20 cm⁻¹ wide at half height. These are its largest peaks above 950 cm⁻¹ that come from the bands given, each as the km/mol of one line of the same height. A band that only shifts makes a loss beside a gain, though one of the two can be too low or too weak to be listed. Gases aren't included. Nor are any groups that were held, whose intensities can change by as much or more, as an adsorbate screens or turns them.", "peaks": [{"per_cm": 3830, "mostly": "O–H stretch of OH on two Zr"}, {"per_cm": 3810, "mostly": "O–H stretch of OH on two Zr"}, {"per_cm": 3755, "mostly": "O–H stretch of OH on Mo and two Zr"}, {"per_cm": 3709, "mostly": "O–H stretch of weakly hydrogen-bonded OH on two Zr"}, {"per_cm": 3541, "mostly": "O–H stretch of hydrogen-bonded OH on two Zr"}, {"per_cm": 3441, "mostly": "O–H stretch of hydrogen-bonded OH on two Zr"}, {"per_cm": 3196, "mostly": "O–H stretch of hydrogen-bonded OH on two Zr"}, {"per_cm": 1032, "mostly": "bend of OH on two Zr"}, {"per_cm": 996, "mostly": "Mo–O stretch of O on Mo"}], "held_groups": "By PBEsol's forces in fields of ±0.1 V/Å, and with each bond as a local mode, the held bonds' stretches' summed normal intensity goes from 11 to 17 km/mol for 2 O–H."}, "run_times": ["r²SCAN+rVV10 relaxation in VASP, after a rough warm-up in PBEsol, 2 runs (120 to 123 atoms): 858 to 1,301 s each on 32 vCPUs (AMD EPYC).", "r²SCAN+rVV10 force constants and dipole derivatives by finite differences in VASP, after a rough warm-up in PBEsol, 9 runs (120 to 123 atoms): 3,111 to 8,789 s each on 32 vCPUs (AMD EPYC, Intel Xeon).", "rev-vdW-DF2 relaxation in VASP, after a rough warm-up in PBEsol, 2 runs (120 to 123 atoms): 1,320 to 2,074 s each on 16 vCPUs (AMD EPYC).", "rev-vdW-DF2 force constants and dipole derivatives by finite differences in VASP, after a rough warm-up in PBEsol, 7 runs (120 to 123 atoms): 1,535 to 10,503 s each on 16 vCPUs (AMD EPYC, Intel Xeon).", "PBEsol relaxation in VASP, after a rough warm-up in PBEsol, 2 runs (120 to 123 atoms): 1,487 to 2,920 s each on 16 vCPUs (AMD EPYC, Intel Xeon).", "PBEsol force constants and dipole derivatives by finite differences in VASP, after a rough warm-up in PBEsol, 7 runs (120 to 123 atoms): 1,185 to 7,703 s each on 16 vCPUs (AMD EPYC, Intel Xeon).", "PBEsol Born charges by perturbation theory in VASP, after a rough warm-up in PBEsol, 2 runs (120 to 123 atoms): 3,333 to 3,610 s each on 16 vCPUs (Intel Xeon).", "PBEsol forces in two fields along the normal in VASP, after a rough warm-up in PBEsol, 2 runs (120 to 123 atoms): 595 to 619 s each on 16 vCPUs (AMD EPYC)."]}